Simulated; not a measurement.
{"formula": "RbBH4", "space_group": "F-43m", "property": "the elastic constants, and the bulk, shear and Young's moduli", "method": {"name": "small strains, starting from the crystal as relaxed in r²SCAN+D4", "program": "our DFT code", "run_in": "r²SCAN+D4", "as_run": ["Our DFT code strained the relaxed crystal, in r²SCAN+D4."], "in_general": "The cell is strained slightly along each independent direction, its atoms are relaxed, and the elastic constants are read from the stresses, in the ground state's own method and magnetic order. The moduli are Hill's means for a dense polycrystal at 0 K. They say how a perfect crystal gives at first, and nothing of when it yields or breaks. Our DFT code, VASP or ABINIT gives the forces and stresses, and our own scripts fit the constants to them. Outside our DFT code they also relax the atoms, and they correct VASP's stress for its cutoff.", "caveats": ["At room temperature it is cubic, with its BH₄ ions oriented at random. This is an ordered cubic model, in which they all have the same orientation."]}, "notes": ["Our DFT code strained the relaxed crystal, in r²SCAN+D4."], "structure": {"cell": {"a": 6.895}, "sites": [["Rb", "4a", 0, 0, 0], ["B", "4b", 0.5, 0.5, 0.5], ["H", "16e", 0.3975, 0.3975, 0.3975]], "relaxed_in": "r²SCAN+D4", "starting_structure": "a calculated one from the Materials Project"}, "values": {"bulk_modulus_in_GPa": 15, "shear_modulus_in_GPa": 9, "Young's_modulus_in_GPa": 23}, "notes_on_the_results": {"notes": ["Elastic constants in GPa (atoms relaxed under strains of about 1%): C₁₁ = 37.3, C₁₂ = 3.9, C₄₄ = 5.9.", "A polycrystal, by Hill's mean: bulk modulus 15.0 GPa, shear modulus 9.1 GPa, Young's modulus 22.7 GPa, Poisson's ratio 0.25.", "A scan of these strained cells with the program dftd4 found no sharp step in D4."]}, "run_times": {"this_calculation": ["Our DFT code, r²SCAN+D4 relaxation in a fixed cell for the elastic constants, 3 runs (6 atoms, 6×6×6 k-mesh): from 7 s (1 step) to 13 s (3 steps) on 4 vCPUs (Intel Xeon), summing to 32 s.", "dftd4, D4 dispersion coefficients under strain (6 atoms): 1 s on 4 vCPUs (AMD EPYC).", "Together these used 2.2 vCPU-minutes."]}}